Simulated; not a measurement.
{"formula": "MgMoFe4", "space_group": "F-43m", "property": "plasma frequency and Fermi velocity", "method": {"name": "r²SCAN", "program": "The DFT code and BoltzTraP2 26.3.1", "known_error": "In our tests on 28 metals, its plasma frequencies missed the measured ones by 13% in the median and were mostly too high, most of all in the magnets Fe and FeSn, at 1.7 and 2.6 times the measured."}, "notes": ["BoltzTraP2 interpolated the bands from 220 irreducible k-points. The sums over the Fermi surface are at 300 K, without spin–orbit coupling. The plasma frequency is Drude's, unscreened. All electrons are taken to have one mean free path λ, which isn't calculated. Correlations that make electrons heavier are left out.", "These are the figures of the magnetic order that is given, and can change much with that order.", "The remaining notes are on the crystal's structure and ground state.", "r²SCAN puts the magnetic metals Cr, Fe and Co too low in energy beside many of their compounds, so one that has been made can seem unstable, most of all where that element is among its competing phases.", "r²SCAN can give a metal moments that are too large, or that the real one lacks, and can choose the wrong order."], "structure": {"cell": {"a": 6.827}, "sites": [["Mg", "4a", 0, 0, 0], ["Mo", "4c", 0.25, 0.25, 0.25], ["Fe", "16e", 0.6256, 0.6256, 0.6256]], "relaxed_in": "r²SCAN", "starting_structure": "a calculated one from the Alexandria database"}, "values": {"plasma_frequency_eV": 3.17, "rms_fermi_velocity_1e5_m_per_s": 3.05, "resistivity_times_mean_free_path_1e-16_ohm_m2": 16.0, "spin_polarisation_of_current_percent": 26}, "ground_state": {"method": "r²SCAN", "program": "dft", "energy_above_hull_meV_per_atom": 178, "magnetic_order": "ferrimagnetic"}, "notes_on_the_results": {"notes": ["The mean plasma frequency is 2.51 eV for the majority spin and 1.93 eV for the minority spin, which add in squares. In these sums the two spins have 0.36 and 0.19 states per eV and atom, with root-mean-square velocities of 3.00 and 3.15 × 10⁵ m/s. With one relaxation time, the current's spin polarisation is 26%, in favour of the majority spin."]}, "run_times": {"this_property": ["r²SCAN single point with band energies, 2 runs (6 atoms, 10×10×10 k-mesh, spin-polarised): 17 s (bands at 45 k-points) and 22 s (bands at 104 k-points) on 4 vCPUs (AMD EPYC).", "r²SCAN single point with band energies, 3 runs (6 atoms, 10×10×10 k-mesh, spin-polarised): from 7 s (bands at 220 k-points) to 18 s (bands at 320 k-points) on 16 vCPUs (AMD EPYC), summing to 42 s.", "BoltzTraP2, band interpolation and Boltzmann transport, 3 runs (6 atoms, 9 bands): from 7 s (220 irreducible k-points) to 9 s (104 irreducible k-points) on 4 vCPUs (AMD EPYC), summing to 24 s.", "Together these used 15 vCPU-minutes."]}}